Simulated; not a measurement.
{"formula": "C30H36N2O2", "space_group": "P-1", "property": "electric field gradients and quadrupole couplings", "method": {"name": "r²SCAN+rVV10", "program": "dft", "known_error": "In our tests on 74 crystals, 83 quadrupole couplings of various elements lay typically 10% from the measured ones, and within 25% four times in five, though small ones can be far off."}, "notes": ["The gradients are for atoms at rest. Vzz is the tensor's principal value of largest size. A coupling is the size of eQVzz/h, for the isotope's tabulated quadrupole moment Q (Stone, IAEA, INDC(NDS)-0833, 2021). A site's number counts its element's sites in the structure's order.", "Our tests had no ²H, and no ¹⁴N in a molecule. Where water or a CH₃, NH₃ or NH₄ group turns, a measured coupling is an average, and can be far smaller.", "The remaining notes are on the crystal's structure and ground state.", "In a crystal of molecules, the gap in r²SCAN+rVV10 was typically 35 to 45% narrower than by G₀W₀ in our tests."], "caution": "Some of these results are doubtful; see the notes after them.", "values": {"sites": {"C1": {"Vzz_1e21_V_per_m2": 2.7, "asymmetry": 0.18}, "C2": {"Vzz_1e21_V_per_m2": 2.44, "asymmetry": 0.55}, "C3": {"Vzz_1e21_V_per_m2": 2.59, "asymmetry": 0.27}, "C4": {"Vzz_1e21_V_per_m2": 3.17, "asymmetry": 0.59}, "C5": {"Vzz_1e21_V_per_m2": -2.99, "asymmetry": 0.12}, "C6": {"Vzz_1e21_V_per_m2": 2.93, "asymmetry": 0.13}, "C7": {"Vzz_1e21_V_per_m2": 2.87, "asymmetry": 0.26}, "C8": {"Vzz_1e21_V_per_m2": 3.22, "asymmetry": 0.09}, "C9": {"Vzz_1e21_V_per_m2": 0.52, "asymmetry": 0.92}, "C10": {"Vzz_1e21_V_per_m2": -0.45, "asymmetry": 0.5}, "C11": {"Vzz_1e21_V_per_m2": 0.31, "asymmetry": 0.2}, "C12": {"Vzz_1e21_V_per_m2": 2.44, "asymmetry": 0.25}, "C13": {"Vzz_1e21_V_per_m2": 2.76, "asymmetry": 0.09}, "C14": {"Vzz_1e21_V_per_m2": -0.35, "asymmetry": 0.92}, "C15": {"Vzz_1e21_V_per_m2": -0.47, "asymmetry": 0.45}, "H1": {"Vzz_1e21_V_per_m2": 2.81, "asymmetry": 0.02, "isotope": "2H", "quadrupole_coupling_size_MHz": 0.195, "highest_NQR_line_MHz": 0.147}, "H2": {"Vzz_1e21_V_per_m2": 2.72, "asymmetry": 0.02, "isotope": "2H", "quadrupole_coupling_size_MHz": 0.188, "highest_NQR_line_MHz": 0.142}, "H3": {"Vzz_1e21_V_per_m2": 2.72, "asymmetry": 0.04, "isotope": "2H", "quadrupole_coupling_size_MHz": 0.188, "highest_NQR_line_MHz": 0.143}, "H4": {"Vzz_1e21_V_per_m2": 2.88, "asymmetry": 0.07, "isotope": "2H", "quadrupole_coupling_size_MHz": 0.199, "highest_NQR_line_MHz": 0.153}, "H5": {"Vzz_1e21_V_per_m2": 2.73, "asymmetry": 0.02, "isotope": "2H", "quadrupole_coupling_size_MHz": 0.189, "highest_NQR_line_MHz": 0.142}, "H6": {"Vzz_1e21_V_per_m2": 2.92, "asymmetry": 0.05, "isotope": "2H", "quadrupole_coupling_size_MHz": 0.202, "highest_NQR_line_MHz": 0.154}, "H7": {"Vzz_1e21_V_per_m2": 2.72, "asymmetry": 0.02, "isotope": "2H", "quadrupole_coupling_size_MHz": 0.188, "highest_NQR_line_MHz": 0.142}, "H8": {"Vzz_1e21_V_per_m2": 3.28, "asymmetry": 0.2, "isotope": "2H", "quadrupole_coupling_size_MHz": 0.227, "highest_NQR_line_MHz": 0.181}, "H9": {"Vzz_1e21_V_per_m2": 2.82, "asymmetry": 0.09, "isotope": "2H", "quadrupole_coupling_size_MHz": 0.195, "highest_NQR_line_MHz": 0.15}, "H10": {"Vzz_1e21_V_per_m2": 2.9, "asymmetry": 0.05, "isotope": "2H", "quadrupole_coupling_size_MHz": 0.201, "highest_NQR_line_MHz": 0.153}, "H11": {"Vzz_1e21_V_per_m2": 2.81, "asymmetry": 0.02, "isotope": "2H", "quadrupole_coupling_size_MHz": 0.194, "highest_NQR_line_MHz": 0.147}, "H12": {"Vzz_1e21_V_per_m2": 2.8, "asymmetry": 0.02, "isotope": "2H", "quadrupole_coupling_size_MHz": 0.194, "highest_NQR_line_MHz": 0.146}, "H13": {"Vzz_1e21_V_per_m2": 2.71, "asymmetry": 0.03, "isotope": "2H", "quadrupole_coupling_size_MHz": 0.188, "highest_NQR_line_MHz": 0.142}, "H14": {"Vzz_1e21_V_per_m2": 2.69, "asymmetry": 0.02, "isotope": "2H", "quadrupole_coupling_size_MHz": 0.186, "highest_NQR_line_MHz": 0.14}, "H15": {"Vzz_1e21_V_per_m2": 2.72, "asymmetry": 0.02, "isotope": "2H", "quadrupole_coupling_size_MHz": 0.188, "highest_NQR_line_MHz": 0.142}, "H16": {"Vzz_1e21_V_per_m2": 2.71, "asymmetry": 0.03, "isotope": "2H", "quadrupole_coupling_size_MHz": 0.187, "highest_NQR_line_MHz": 0.142}, "H17": {"Vzz_1e21_V_per_m2": 2.86, "asymmetry": 0.09, "isotope": "2H", "quadrupole_coupling_size_MHz": 0.198, "highest_NQR_line_MHz": 0.153}, "H18": {"Vzz_1e21_V_per_m2": 2.85, "asymmetry": 0.07, "isotope": "2H", "quadrupole_coupling_size_MHz": 0.197, "highest_NQR_line_MHz": 0.152}, "O": {"Vzz_1e21_V_per_m2": -15.3, "asymmetry": 0.31, "isotope": "17O", "quadrupole_coupling_size_MHz": 9.47, "highest_NQR_line_MHz": 2.79}, "N": {"Vzz_1e21_V_per_m2": -6.95, "asymmetry": 0.29, "Vzz_axis": "at 89° to the line to its nearest atom, an H", "isotope": "14N", "quadrupole_coupling_size_MHz": 3.43, "highest_NQR_line_MHz": 2.82}}}, "structure": {"cell": {"a": 5.247, "b": 6.583, "c": 16.885, "alpha": 87.02, "beta": 82.76, "gamma": 89.08}, "sites": [["C", "2i", 0.025, 0.0914, 0.2619], ["C", "2i", 0.0315, 0.8209, 0.0462], ["C", "2i", 0.0496, 0.2755, 0.2179], ["C", "2i", 0.0816, 0.6343, 0.096], ["C", "2i", 0.1307, 0.6694, 0.8336], ["C", "2i", 0.1725, 0.159, 0.9995], ["C", "2i", 0.1728, 0.0439, 0.7442], ["C", "2i", 0.2029, 0.9811, 0.0448], ["C", "2i", 0.1867, 0.2443, 0.6967], ["C", "2i", 0.2741, 0.4081, 0.4132], ["C", "2i", 0.2714, 0.2062, 0.4613], ["C", "2i", 0.3316, 0.8013, 0.8399], ["C", "2i", 0.3506, 0.986, 0.7963], ["C", "2i", 0.4557, 0.3305, 0.6742], ["C", "2i", 0.4572, 0.5308, 0.6245], ["H", "2i", 0.0774, 0.1653, 0.4881], ["H", "2i", 0.0667, 0.3568, 0.7302], ["H", "2i", 0.098, 0.2268, 0.6421], ["H", "2i", 0.1645, 0.0522, 0.3026], ["H", "2i", 0.1477, 0.4001, 0.3666], ["H", "2i", 0.2065, 0.3754, 0.2236], ["H", "2i", 0.1931, 0.5284, 0.4517], ["H", "2i", 0.2997, 0.435, 0.8938], ["H", "2i", 0.3067, 0.282, 1.0011], ["H", "2i", 0.3599, 0.9638, 0.0804], ["H", "2i", 0.3463, 0.0834, 0.4234], ["H", "2i", 0.3925, 0.2111, 0.5094], ["H", "2i", 0.3339, 0.5186, 0.5771], ["H", "2i", 0.372, 0.6516, 0.662], ["H", "2i", 0.424, 0.7818, 0.3595], ["H", "2i", 0.4534, 0.6465, 0.272], ["H", "2i", 0.4733, 0.7565, 0.879], ["H", "2i", 0.5074, 0.0863, 0.8031], ["O", "2i", 0.3002, 0.5929, 0.1125], ["N", "2i", 0.1261, 0.4832, 0.8789]], "relaxed_in": "r²SCAN+rVV10", "starting_structure": "a measured one from the Crystallography Open Database"}, "ground_state": {"method": "r²SCAN+rVV10", "program": "dft", "energy_above_hull_meV_per_atom": 109, "magnetic_order": "none"}, "notes_on_the_results": {"notes": ["By Löwdin's projections, N's p orbital along the axis of Vzz holds 1.58 electrons, and the two across it 1.24 each on average. These counts move charge from anions to cations, so they compare only between sites with like neighbours, and to about 0.03 electron. In our tests such counts followed large changes of a gradient, but not always those of about 10%.", "Where the asymmetry is near 1, Vzz's sign and axis say little."]}, "run_times": {"this_property": ["r²SCAN+rVV10 single point with electric field gradients (70 atoms, 70 k-points): 22 s on 16 vCPUs (AMD EPYC).", "r²SCAN+rVV10 single point (70 atoms, 70 k-points): 38 s on 16 vCPUs (AMD EPYC).", "Together these used 16 vCPU-minutes."]}}